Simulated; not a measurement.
{"formula": "K2Mn3S4", "space_group": "P2/c", "property": "band gap and magnetic moments under pressure", "method": {"name": "r²SCAN, from cells of slightly less and more volume with the shape and atoms relaxed, at 0 K", "program": "dft", "known_error": "In our tests of r²SCAN on nine mostly stiff crystals without moments, the gap's dE/d ln V was on average 1.0 eV from the measured one and its dE/dP 7 meV per GPa, though a soft crystal's error per GPa can be many times that, and those tests say nothing of a magnet's slopes."}, "notes": ["The remaining notes are on the crystal's structure and ground state.", "r²SCAN can choose the wrong magnetic order, or give one to a crystal that really has none."], "caution": "The crystal's structure or ground state is in some doubt; see the notes after the results.", "structure": {"cell": {"a": 7.211, "b": 5.718, "c": 11.077, "beta": 112.48}, "sites": [["K", "2a", 0, 0, 0], ["K", "2e", 0, 0.4872, 0.25], ["Mn", "2f", 0.5, 0.7504, 0.25], ["Mn", "4g", 0.4994, 0.2499, 0.0134], ["S", "4g", 0.291, 0.0236, 0.8307], ["S", "4g", 0.2912, 0.4756, 0.5653]], "relaxed_in": "r²SCAN", "starting_structure": "a calculated one from the Materials Project"}, "values": {"gap_slope_with_pressure_meV_per_GPa": -64.5, "gap_slope_with_log_volume_eV": 1.89, "least_direct_gap_slope_with_log_volume_eV": 2.33, "log_moment_slope_with_log_volume": 0.2, "hydrostatic_bulk_modulus_GPa": 29.3}, "ground_state": {"method": "r²SCAN", "program": "dft", "energy_above_hull_meV_per_atom": 0, "band_gap_eV": 2.13, "magnetic_order": "antiferromagnetic"}, "notes_on_the_results": {"notes": ["With 2% less and more volume (steps of 0.02 in ln V), and the shape and atoms relaxed, in the same magnetic order, the pressure changes by +0.61 and −0.56 GPa, which is a bulk modulus of 29.3 GPa. Each 1% of volume changes a by 0.38%, b by 0.33% and c by 0.27%, and the angles too.", "The r²SCAN gap changes by −38 meV when squeezed and by +38 meV when stretched, so dE/d ln V is 1.89 eV and dE/dP is −64.5 meV per GPa.", "The least direct gap changes by −47 meV when squeezed and by +46 meV when stretched, so its dE/d ln V is 2.33 eV and its dE/dP is −79.5 meV per GPa.", "The integral of the spin density's size, which is 1.51 μB per atom, changes by −0.41% when squeezed and by +0.40% when stretched, so d ln m/d ln V is 0.20.", "The remaining notes are on the crystal's structure and ground state.", "Without a U, the gap in r²SCAN of a compound with moments on an open d shell can be several times too narrow."]}, "run_times": {"this_property": ["r²SCAN relaxation in a fixed cell, 7 runs (18 atoms, 96 k-points, spin-polarised): from 29 s (1 step) to 93 s (4 steps) on 16 vCPUs (AMD EPYC), summing to 7.4 min.", "r²SCAN single point with band energies, 3 runs (18 atoms, 96 k-points, spin-polarised): from 24 s (bands at 31 k-points) to 56 s (bands at 55 k-points) on 16 vCPUs (AMD EPYC), summing to 1.9 min.", "Together these used 2.5 vCPU-hours."]}}